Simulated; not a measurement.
{"formula": "YBr2Cl", "space_group": "C2/m", "property": "relaxed structure and formation energy", "method": {"name": "r²SCAN+rVV10", "program": "dft", "known_error": "On layered crystals in our tests, it missed measured formation enthalpies by 0.08 eV per atom and volumes by 1.9% on average. Its competing phases and elements may have used any of our builds. Put on one zero, their energies agreed within 0.13 meV per atom in nine of ten, but about one magnetic run in fifty ended in another state."}, "notes": ["A learned potential took the relaxation's first steps, and DFT finished it. No distortion of lower symmetry was looked for, except any that an order of spins or orbitals brings, so the crystal may be unstable against one.", "The hull is built from a list of measured and predicted phases of these elements, in the same method. Most of those were relaxed by a learned potential and then loosely by DFT, which in a few left the potential's cell as it was.", "In our tests the cohesive energies of 22 transition metals missed by 0.4 eV per atom on average, and a compound carries its elements' errors in proportion.", "The formation energy is relative to hcp Y (ferromagnetic in r²SCAN+rVV10, unlike the real metal; the moments lower that metal by about 40 meV per Y atom), solid Br₂ and Cl₂ molecules.", "Our list of phases has no other structure of this formula, so none was compared.", "The gap of a halide in r²SCAN+rVV10 is typically 25 to 35% too narrow, by our tests."], "structure": {"cell": {"a": 7.109, "b": 11.927, "c": 6.703, "beta": 110.08}, "sites": [["Y", "4g", 0, 0.165, 0], ["Br", "8j", 0.2443, 0.1717, 0.7505], ["Cl", "4i", 0.209, 0, 0.237]], "relaxed_in": "r²SCAN+rVV10", "before_relaxation": {"source": "a calculated one from the Open Quantum Materials Database", "space_group": "C2/m", "cell": {"a": 7.224, "b": 12.162, "c": 7.034, "beta": 110.22}, "sites": [["Y", "4g", 0, 0.1645, 0], ["Br", "8j", 0.2392, 0.1775, 0.758], ["Cl", "4i", 0.2013, 0, 0.2288]]}}, "values": {"formation_energy_eV_per_atom": -2.309, "energy_above_hull_meV_per_atom": 13, "cohesive_energy_eV_per_atom": 4.46, "band_gap_eV": 4.23, "gap_is_direct": false, "least_direct_gap_eV": 4.27, "density_g_per_cm3": 3.54, "volume_Å3_per_atom": 33.36, "magnetic_order": "none", "dimensions_of_bonding": 2, "is_polar": false, "nearest_neighbours_Å": {"Y–Cl": 2.64, "Y–Br": 2.79}, "neighbours": {"Y": "2 Cl at 2.64 Å and 4 Br (2 at 2.79 and 2 at 2.80 Å) [YCl₂Br₄ octahedron, angles 84 to 93°]", "Br": "2 Y at 2.79 and 2.80 Å (94° apart)", "Cl": "2 Y at 2.64 Å (96° apart)"}, "shortest_distances_of_other_pairs_Å": {"Y–Y": 3.94}, "lowest_mixture_of_other_formulas": [{"formula": "YBr3", "space_group": "C2/m", "share_of_atoms": 0.667, "formation_energy_eV_per_atom": -2.13, "structure_is_from": "the Materials Project"}, {"formula": "YCl3", "space_group": "Cmcm", "share_of_atoms": 0.333, "formation_energy_eV_per_atom": -2.705, "structure_is_from": "our own calculations"}], "energy_above_that_mixture_meV_per_atom": 13}, "notes_on_the_results": {"notes": ["Through its 4 Br and 2 Cl, Y shares edges with 3 Y.", "The strongest bonds, judged by their lengths, form layers, and the shortest contact between those is Br–Br at 3.87 Å.", "The YCl₃ in the mixture lies 29 meV per atom below a measured form, which is in space group C2/m (COD 1528118).", "No moments survive from a start with parallel spins.", "The band gap is indirect, from the zone-boundary point k = (0, 1, 0) to the zone-boundary point k = (0.5, 0.5, −0.5). The least direct gap lies at the zone-boundary point k = (0, 1, 0). Here k is in the reciprocal axes of the conventional cell."]}, "run_times": {"relaxation_and_ground_state": ["The learned potential PET-MAD, first guess at the structure, which DFT may not use (8 atoms): 13 s on 4 vCPUs (AMD EPYC).", "r²SCAN+rVV10 single point (8 atoms, 36 k-points, spin-polarised): 16 s on 4 vCPUs (Intel Xeon).", "r²SCAN+rVV10 relaxation (8 atoms, 36 k-points, 7 steps): 21 s on 4 vCPUs (Intel Xeon).", "r²SCAN+rVV10 relaxation (8 atoms, 180 k-points, 2 steps): 6 s on 16 vCPUs (AMD EPYC).", "r²SCAN+rVV10 single point with band energies (8 atoms, 36 k-points, bands at 95 k-points): 5 s on 16 vCPUs (AMD EPYC).", "r²SCAN+rVV10 single point with band energies, 2 runs (8 atoms, 36 k-points): 8 s (bands at 17 k-points) and 10 s (bands at 30 k-points) on 4 vCPUs.", "Together these used 7.5 vCPU-minutes."]}}